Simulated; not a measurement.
{"formula": "Th2Se5", "space_group": "Pbcn", "property": "point defect", "of": {"defect": "N on Se's site", "site": ["Se", "8d", 0.11, 0.1021, 0.3596]}, "method": {"name": "HSE06 supercell at one k-point, with the atoms held where r²SCAN left them after a search in PBEsol, and corrected for its size", "program": "VASP 6.6.1, with our DFT code for the band gap and the permittivities, and pydefect 0.10.1 for the correction"}, "notes": ["Only the nearest neighbours are listed, so longer bonds may be left out.", "A shallow level's depth isn't the hybrid's own, since the model takes its mass and permittivity from the study in r²SCAN."], "caution": "Some of these results are doubtful; see the notes after them.", "values": {"host_band_gap_eV": 1.36, "stable_charges": [0, -1], "transition_levels": [{"charges": "0/-1", "above_valence_band_eV": 0.0, "below_conduction_band_eV": 1.36, "kind": "shallow acceptor"}]}, "structure": {"cell": {"a": 8.029, "b": 10.722, "c": 8.041}, "sites": [["Th", "8d", 0.262, 0.1471, -0.0129], ["Se", "4c", 0, 0.7496, 0.25], ["Se", "8d", 0.11, 0.1021, 0.3596], ["Se", "8d", 0.1325, 0.3927, 0.1162]], "relaxed_in": "r²SCAN", "starting_structure": "a measured one from the Crystallography Open Database"}, "ground_state": {"method": "r²SCAN", "program": "our DFT code", "energy_above_hull_meV_per_atom": 0, "magnetic_order": "none"}, "notes_on_the_results": {"notes": ["Charges from +1 to −1 were calculated, in a supercell of 56 atoms whose images lie 11.4 Å apart. There, at one mean-value k-point, away from Γ, VASP relaxed eleven defect structures with PBEsol, and then, with r²SCAN, the best at each charge that the defect held. A relaxation stops, often at its first step in the second functional, once it is predicted to gain under 4 meV more in the first or 8 meV in the second, and that gain is counted. One that runs out of steps may have up to 50 meV left. The size correction (after Kumagai and Oba) uses a static permittivity of 19 to 90 by axis. Of three sites it is on the one that is lowest at a charge of −1, by 0.20 and 0.26 eV in PBEsol. Its other charges were started only there, and on another site its levels may differ.", "VASP then ran HSE06 on three of the defect's structures and on the perfect cell, with the atoms held. Those are the states that were stable in r²SCAN or might become so, and the hybrid hasn't tested any other charge. The valence-band top is the perfect cell's highest level, moved by r²SCAN's step from its k-point to the true top, and the gap of 1.4 eV is HSE06's by our DFT code. These values leave out spin–orbit coupling, which narrows the ground state's gap by 0.03 eV.", "As the Fermi level rises through the gap, the defect's charge goes from 0 to −1. (0/−1) is shallow: no deeper state of its hole was found, and a hydrogen-like model with a calculated band mass of 0.25 free-electron masses binds it by under 0.01 eV. No positive state was found to be stable in the gap.", "Counting from the valence-band top, the study from r²SCAN's energies, in the same gap, has (0/−1) shallow, under 0.01 eV from the valence-band top by a hydrogen-like model.", "At a charge of −1, it has 3 Th at 2.30 to 2.43 Å, where Se had 2 Se at 2.49 to 2.92 Å (of which 2 Se are now 3.01 to 3.18 Å away), and lies 0.5 Å off the site, and 2 Th atoms have moved 0.6 to 0.8 Å towards the defect's site.", "Much of the conduction-band bottom lies on Th, whose 5f levels r²SCAN misplaces, so the defect's levels are less sure than usual.", "The remaining notes are on the crystal's structure and ground state.", "At its size, the gap in r²SCAN is typically 20 to 40% too narrow, by our tests, and can be under half the real one."], "on_the_method": {"known_error": "Only two deep acceptors' levels were checked, which were 0.06 and 0.13 eV deeper than measured."}}, "run_times": {"this_property": ["Our DFT code, r²SCAN single point (28 atoms, 3×3×3 k-mesh): 20 s on 4 vCPUs (Intel Xeon).", "Our DFT code, r²SCAN single point (28 atoms, 72 k-points): 17 s on 16 vCPUs (AMD EPYC).", "Our DFT code, HSE06 single point with band energies (28 atoms, 24 k-points, bands at 4 k-points): 80 min on 32 vCPUs (Intel Xeon).", "Our DFT code, r²SCAN single point with band energies (28 atoms, 36 k-points, bands at 4 k-points): 14 s on 16 vCPUs (AMD EPYC).", "Our DFT code, r²SCAN DFPT Γ-point phonons, permittivity and Born charges with their ground state (28 atoms, 36 k-points, 800-point k-mesh for the field's response in a reduced basis): 44 min on 32 vCPUs (Intel Xeon).", "pydefect, finite-size charge corrections, 15 runs: 2 to 4 s each on 4 vCPUs, summing to 39 s.", "Its runs, timed or not, include those on the perfect crystal, and the semilocal search for the defect's structures."]}}